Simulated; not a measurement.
{"material": "amorphous Al₈₀Mg₁₄Sr₆ oxide", "nominal_atomic_percent": {"Al": 33.33, "Mg": 5.83, "O": 58.33, "Sr": 2.5}, "how_its_cells_were_made": "The learned potential PET-MAD-S 1.6 cooled 6 melts of about 102 atoms (starting temperature 3000 to 3800 K) at 67 to 84 K/ps, with its pressure corrected to DFT's, to 45% of their starting temperature, and then to 300 K in a few ps. VASP, in r²SCAN+rVV10 without spin, then relaxed each glass's atoms and volume at 0 K. Springs kept the hot anions from pairing. So fast a quench leaves more disorder than a real glass has, and the composition may really crystallise or unmix.", "cell": "Number 4 of 6. One cell's values scatter about the glass's.", "atoms_in_the_cell": {"Al": 34, "Mg": 6, "O": 59, "Sr": 2}, "structure": {"method": "A learned potential's quench, last relaxed in r²SCAN+rVV10 by our DFT code.", "cubic_cell_side_angstrom": 10.541, "positions_angstrom": {"Al": [[7.43, 5.41, 9.87], [3.05, 2.8, 3.42], [4.46, 6.53, 6.39], [10.27, 3.96, 10.13], [3.8, 7.92, 10.13], [7.66, 8.49, 6.3], [4.49, 9.56, 7.49], [6.83, 4.32, 6.45], [9.1, 2.0, 2.97], [5.47, 1.46, 6.87], [2.8, 5.1, 0.19], [2.66, 1.47, 7.71], [10.4, 9.33, 0.71], [0.62, 1.03, 5.14], [6.71, 2.89, 0.94], [10.43, 2.91, 6.97], [8.04, 1.08, 5.64], [1.01, 9.16, 3.55], [7.56, 0.14, 0.85], [0.97, 3.09, 1.62], [1.94, 8.76, 6.59], [6.95, 0.11, 8.69], [1.38, 5.69, 6.86], [6.34, 3.22, 4.03], [2.88, 9.21, 1.7], [9.03, 6.03, 7.55], [6.25, 6.39, 4.37], [6.69, 7.97, 9.24], [0.91, 7.23, 9.37], [4.07, 4.23, 7.94], [10.25, 7.07, 4.96], [5.11, 0.91, 2.36], [0.75, 4.11, 4.29], [1.75, 10.11, 9.19]], "Mg": [[3.61, 2.17, 0.01], [5.7, 5.55, 1.53], [8.63, 9.7, 3.41], [9.8, 1.39, 9.61], [3.08, 6.2, 3.19], [6.24, 8.38, 1.45]], "O": [[1.21, 1.67, 6.84], [2.31, 1.3, 9.41], [0.11, 10.27, 9.81], [1.11, 9.73, 1.89], [6.52, 3.95, 2.36], [4.97, 10.53, 6.01], [1.23, 8.52, 8.23], [10.01, 0.61, 3.66], [7.71, 2.03, 4.14], [0.65, 4.27, 6.11], [6.29, 7.49, 5.78], [9.62, 1.81, 5.89], [6.72, 7.05, 2.85], [3.67, 8.16, 6.48], [5.37, 1.72, 0.83], [7.25, 1.15, 7.2], [8.83, 9.56, 1.46], [4.91, 8.11, 8.75], [8.44, 4.46, 7.1], [2.61, 2.56, 1.71], [10.22, 3.09, 8.65], [7.31, 9.06, 7.91], [2.72, 9.28, 10.4], [10.31, 3.32, 2.96], [6.92, 4.85, 4.76], [7.98, 1.79, 1.61], [7.75, 6.6, 8.58], [5.21, 0.39, 8.46], [10.33, 2.46, 0.55], [10.02, 8.27, 3.72], [1.29, 9.84, 5.22], [4.49, 6.28, 4.59], [4.33, 8.11, 1.26], [10.54, 7.63, 0.24], [2.77, 10.21, 7.57], [4.01, 2.54, 7.36], [6.56, 6.75, 0.16], [3.53, 3.99, 9.58], [2.44, 8.11, 3.21], [6.46, 4.03, 10.19], [0.2, 5.99, 8.22], [6.46, 10.23, 2.4], [7.98, 9.86, 5.25], [9.01, 7.26, 6.23], [2.56, 6.64, 9.83], [3.7, 10.5, 2.55], [6.73, 9.4, 10.33], [3.8, 5.44, 1.53], [7.95, 0.96, 9.82], [3.07, 5.48, 7.12], [1.13, 4.6, 0.56], [10.36, 5.63, 4.04], [1.21, 7.17, 5.9], [2.37, 4.46, 3.68], [6.04, 2.86, 5.86], [4.78, 2.29, 3.54], [5.47, 5.18, 7.27], [8.99, 5.04, 10.51], [1.67, 2.2, 4.35]], "Sr": [[4.65, 9.03, 4.27], [9.27, 6.35, 1.99]]}}, "density": {"method": "The volume that VASP's r²SCAN+rVV10 gave after the learned potential's quench.", "known_error": "It was 4% from the measured density (root mean square) in 45 oxide glasses and dense films.", "g_per_cm3": 3.09}, "thermal_conductivity": {"method": "Calculated by the harmonic theory of Allen and Feldman, in r²SCAN+rVV10 without spin, by our plane-wave PAW DFT code. That relaxed the cell's atoms again at its volume, to 0.003 eV/Å, and found its force constants by perturbation theory, at 500 eV and Γ. They were interpolated to 4×4×4 wavevectors, with the long-ranged forces of the Born charges. A mode's diffusivity sums its couplings to the others by the heat flux, and we gave that sum's delta function a Gaussian's standard deviation of 1.5 meV, which is four spacings of the lower half of the modes. The modes have Bose–Einstein statistics, and the structure is frozen at every temperature. Anharmonicity, the long free paths of sound waves, any electrons' heat and a film's interfaces are left out.", "known_error": "It usually reads low, and it failed its check on films. For about 55 bulk oxide glasses at room temperature, it gave a median 0.8 of the measured value, and 0.65 to 1.1 for eight in ten. About a quarter of those were measured as diffusivities, which we multiplied by our own heat capacities. For 19 oxide and nitride films the median was 0.8 too, but that range was 0.5 to 1.6, and it predicted the changes between one laboratory's films no better than assuming none. In–Zn and In–Ga–Zn oxides read 0.45 to 0.75, and no oxide of Hf or Zr could be checked. Other temperatures are nearly unchecked, and the cold values can be much lower still, as Si₃N₄'s was at 100 K.", "cautions": ["Some of these results are doubtful; see the notes after them."], "at_300_k_w_per_m_k": 1.4, "along_x_y_and_z_at_300_k_w_per_m_k": [1.35, 1.44, 1.41], "by_temperature_w_per_m_k": {"100 K": 0.554, "150 K": 0.864, "200 K": 1.1, "250 K": 1.27, "300 K": 1.4, "400 K": 1.57, "500 K": 1.66, "600 K": 1.72}, "notes_on_the_results": {"cautions": ["In this cell, some interpolated modes away from Γ are imaginary, and are left out."]}}, "dielectric_response": {"method": "Perturbation theory in r²SCAN+rVV10 by our DFT code, on a shifted 2×2×2 mesh, with the ions' part from the harmonic modes at Γ. One soft mode can dominate that part in a cell.", "known_error": "These weren't themselves checked against measurements. In 356 oxide cells both constants were a median 2% above those of a method in VASP, whose static constant erred by about 25% against measured oxides. That one was 1.6 to 1.8 times too high for five of nine films with much La or Zr, and only 0.4 to 0.6 of the four highest measured constants, those of Nb₂O₅, SrTa₂O₆, LaLuO₃ and a bismuth borate.", "electronic_dielectric_constant": 2.76, "static_dielectric_constant": 10.4, "mean_born_charges_e": {"Al": 2.66, "Mg": 1.99, "O": -1.82, "Sr": 2.44}}, "run_times": ["r²SCAN+rVV10 relaxation, perturbation theory with a field and Allen–Feldman sums in our DFT code (101 atoms): 373 s on 16 vCPUs (AMD EPYC)."]}